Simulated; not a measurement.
{"fragment": "Rh(EtCp)(cod)", "formula": "RhC15H21", "covered_by": "H*, 16 in the cell, or 10.2 a nm²", "abbreviations": {"EtCp": "ethylcyclopentadienyl, C7H9", "cod": "1,5-cyclooctadiene, C8H12"}, "face": "Rh(111)", "about": "Part of a network of reactions for the thermal atomic layer deposition of Rh on itself. The slab was cut from the crystal at rev-vdW-DF2's lattice (a = 3.811 Å), and is 6.6 Å thick, with its lowest 50% of atoms held. In rev-vdW-DF2's tests of this slab with Cl, CO and an adatom, a finer k-mesh than the energies' moved an energy of adsorption by up to 0.01 eV (0.6%), a wider cell (where the site was the same) by 0.04 eV (2.1%), and more held layers by 0.06 eV (3.0%), where the percentages are of those energies' mean size. The clean slab has no moment in rev-vdW-DF2, but r²SCAN+rVV10 has a magnetic state that is 3 meV an atom lower, which isn't used.", "method": "Plane-wave PAW DFT in our DFT code. rev-vdW-DF2 made the structures and vibrations, from starts that learned potentials proposed, and r²SCAN+rVV10, optB88-vdW and RPBE are single points on those structures. optB88-vdW is close kin to rev-vdW-DF2, so their agreement shows little. RPBE has no dispersion, so it binds large fragments too weakly, to the slab and to each other. A star marks what is adsorbed. Energies are electronic, with no zero-point energy unless they say so. PET-MAD ran with D3 dispersion. The slab is Rh100, with its lowest 50 atoms held, in a cell of 1.57 nm² by 27.5 Å, with a dipole correction. Its k-mesh is 2×2 shifted for structures and 3×3 for energies, which are extrapolated from a Gaussian smearing of 0.2 eV. Each energy had a search for lower electronic states. rev-vdW-DF2's also tested for a magnet, and the other methods have spin only where it found one. In a bond or a structure the slab's atoms are marked (s) and the layer's (l), and z is from the slab's highest atom under the layer alone. Atoms count as bonded within 1.22 times the sum of their covalent radii plus 0.1 Å, and hollows of different stacking aren't told apart. Wavenumbers are with the slab held still, so by the reduced mass the stretch of a bond to one of its atoms is too low, by up to about half where that atom is much the lighter. The layer is held still too, so the stretch of a heavy atom's bond to one of its light atoms can be several times too low. The layer's copies are spectators, and whatever the equation names is added to them. Every structure has that same count, which stay whole on the slab but are arranged anew, and its energy is taken against the layer alone, as its own search arranged it, which needn't be the lowest way. What is added can squeeze the spectators into the rest of a small cell, which can cost more than on a wide face at this coverage. Only a metal atom that is added, bare or in a complex, may bond to spectators, and not if one of its ligands is their like. Any other bond to one counts as another species, and so as another step. Whether such a layer would form, or last at a process's temperature, isn't tested here.", "the_layer_alone_in_rev-vdW-DF2": {"copies_by_their_bonds": {"H to 3 Rh": 16}}, "known_errors": ["Against 9 binding energies of H, O and small molecules on Ru, Rh and Ir, derived from measurements, the mean absolute error was 0.33 eV (29% of the mean size) in rev-vdW-DF2, 0.49 (43%) in r²SCAN+rVV10, 0.33 (29%) in optB88-vdW and 0.29 (25%) in RPBE. In rev-vdW-DF2, all of them were too strong. RPBE's error is mostly that of NH₃ and two alkanes, which it binds too weakly or not at all. In rev-vdW-DF2, 7 differences between them of over 0.2 eV (0.61 on average) were 25% off, and 100% had the right sign. So rev-vdW-DF2 missed our pass mark (0.2 eV and 25%, with differences under 50% off and 85% right in sign). Trends between faces are barely tested. No measured case had a halogen, a precursor or a large ligand, or was on Mo or a compound.", "In all 26 whole reactions that were checked against tabulated enthalpies (of metal halides, carbonyls and RuO₄), all four methods put the way from the gaseous precursor to the film too far uphill, by a mean 1.6 to 1.9 eV a molecule (47% to 57% of the mean size). Their spread doesn't show this error, and how it's shared among the steps is unknown.", "That check is of clean faces. Among spectators only two values were checked, water's binding among O on Ru and CO's barrier to burning among O on Rh (with 0.44 of a layer, against the measured 0.5), and the mean absolute error was 0.18 eV (20% of the mean size) in rev-vdW-DF2, 0.33 (37%) in r²SCAN+rVV10, 0.18 (21%) in optB88-vdW and 0.27 (30%) in RPBE. These are too few for a pass.", "A lower arrangement may exist. A fragment that is no step's reactant has seldom had such a start.", "Of 161 random states and tops on covered faces, a search twice as long from another seed found one lower by over 0.1 eV for 29 (18%), by 1.12 eV at most, and only a higher one for 25. It found one for 1 of the 2 that had none.", "In 14 random cases with no spin in the narrower cells, VASP's r²SCAN+rVV10 gave the saddles' heights over their two ends within 0.008 eV of this program's on average (1.0% of their mean size), and 0.04 eV at worst."], "search": "The learned potential PET-MAD relaxed 56 starts, and then 32 changes to the lowest. The starts brought the free molecule down onto the layer or into a hole in it, or took its poses from the clean face, so a lower form may lie behind a barrier. Another learned potential relaxed the lowest again. DFT relaxed 5 of the proposed structures.", "reaction": "Rh(EtCp)(cod)(g) → Rh(EtCp)(cod)*", "its_energy_eV": {"covered": {"rev-vdW-DF2": -1.4, "r²SCAN+rVV10": -1.81, "optB88-vdW": -1.5, "RPBE": 0.51, "range": "2.32 eV, 178% of their mean size (0.41 eV without RPBE)", "signs": "differ, but only by RPBE's"}, "clean": {"rev-vdW-DF2": -1.56, "r²SCAN+rVV10": -1.96, "optB88-vdW": -1.63, "RPBE": 0.37}}, "rise_from_the_clean_face_eV": {"rev-vdW-DF2": 0.17, "r²SCAN+rVV10": 0.15, "optB88-vdW": 0.13, "RPBE": 0.14, "range": "0.04 eV, 27% of their mean size (0.04 eV without RPBE)", "signs": "agree"}, "in_rev-vdW-DF2": {"bonded": "C to 1 Rh (×2)", "bonded_on_the_clean_face": "C to 1 Rh (×2)", "bonds_to_the_slab_Å": {"C10–Rh(s)": [2.45], "C14–Rh(s)": [2.28]}, "own_bonds_Å": {"C2–C6": 1.53, "Rh1–C9": 2.31, "C6–C9": 1.5, "Rh1–C10": 2.39, "C9–C10": 1.44, "Rh1–C12": 2.25, "C10–C12": 1.45, "Rh1–C14": 2.33, "C12–C14": 1.46, "Rh1–C16": 2.22, "C9–C16": 1.44, "C14–C16": 1.46, "Rh1–C18": 2.16, "Rh1–C20": 2.14, "C18–C20": 1.41, "C20–C22": 1.51, "C22–C25": 1.54, "Rh1–C28": 2.12, "C25–C28": 1.52, "Rh1–C30": 2.12, "C28–C30": 1.42, "C30–C32": 1.51, "C18–C35": 1.52, "C32–C35": 1.54}, "bader_charge_e": 0.28, "bader_charges_e": {"Rh1": 0.47, "C2": 0.03, "C6": 0.05, "C9": -0.05, "C10": -0.13, "C12": -0.15, "C14": -0.13, "C16": -0.12, "C18": -0.08, "C20": -0.08, "C22": 0.06, "C25": 0.05, "C28": -0.08, "C30": -0.07, "C32": 0.06, "C35": 0.06}, "work_function_eV": {"the_layer_alone": 5.46, "with_it": 3.94}, "wavenumbers_cm-1": "28 30 39 41 51 61 75 106 121 142 157 170 179 219 231 251 264 277 297 331 333 372 377 413 437 469 491 499 529 565 610 675 681 728 739 762 765 783 793 810 822 835 849 857 860 876 878 945 958 961 966 970 981 983 994 1007 1039 1045 1059 1073 1142 1159 1161 1170 1186 1199 1214 1224 1225 1275 1282 1287 1298 1301 1314 1318 1343 1350 1355 1361 1388 1419 1425 1426 1440 1442 1445 1452 1462 1468 2727 2893 2896 2941 2948 2951 2955 2963 2963 2986 2991 3004 3007 3009 3011 3019 3026 3031 3068 3112 3119", "to_the_nearest_spectators_Å": ["H5–H(l) 2.37", "H13–H(l) 2.39", "H8–H(l) 2.75"], "structure_Å": "Rh1 0.00 0.00 4.37; C2 -3.22 2.04 3.84; H3 -2.63 2.09 4.77; H4 -4.27 2.22 4.07; H5 -2.88 2.85 3.18; C6 -3.06 0.68 3.16; H7 -3.49 -0.13 3.77; H8 -3.66 0.67 2.22; C9 -1.66 0.32 2.80; C10 -0.61 1.23 2.42; H11 -0.64 2.31 2.55; C12 0.61 0.46 2.26; H13 1.63 0.87 2.19; C14 0.27 -0.96 2.26; H15 0.99 -1.76 2.41; C16 -1.11 -1.01 2.74; H17 -1.68 -1.92 2.92; C18 0.98 1.40 5.71; H19 1.05 2.34 5.16; C20 1.88 0.38 5.33; H21 2.61 0.62 4.54; C22 2.26 -0.81 6.19; H23 2.77 -1.54 5.54; H24 3.00 -0.51 6.95; C25 1.04 -1.49 6.84; H26 1.26 -2.55 7.01; H27 0.83 -1.06 7.83; C28 -0.21 -1.38 5.97; H29 -0.56 -2.32 5.54; C30 -1.17 -0.34 6.11; H31 -2.20 -0.57 5.80; C32 -1.06 0.80 7.10; H33 -1.83 1.54 6.85; H34 -1.30 0.45 8.12; C35 0.33 1.48 7.08; H36 0.99 1.03 7.83; H37 0.22 2.53 7.36; Rh(s) -0.94 1.33 -0.01; Rh(s) 0.41 -1.01 -0.01; H(l) -3.60 2.86 0.93; H(l) 1.75 2.89 0.92; H(l) -3.63 -1.75 0.93"}, "run_times": ["a search for a fragment's layers with the learned potential PET-MAD (137 atoms): 1,607 s on 16 vCPUs (AMD EPYC).", "anneals by molecular dynamics, and relaxations with a learned potential, and not DFT (116 atoms): 69 s on one shared H100.", "relaxations with a learned potential, and not DFT, 2 runs (116 to 153 atoms): 1 to 2 s each on one shared H100.", "rev-vdW-DF2 relaxation of a slab in our DFT code, 9 runs (116 to 153 atoms): 57 to 2,295 s each on 16 vCPUs (AMD EPYC, Intel Xeon).", "rev-vdW-DF2 single point on a slab in our DFT code, with a search for lower electronic states, 5 runs (116 to 153 atoms): 74 to 2,220 s each on 16 vCPUs (AMD EPYC, Intel Xeon).", "a search for a fragment's poses with the learned potential PET-MAD (137 atoms): 1,999 s on 16 vCPUs (Intel Xeon).", "a search for a fragment's poses among spectators with the learned potential PET-MAD (153 atoms): 858 s on 16 vCPUs (Intel Xeon).", "r²SCAN+rVV10 single point on a slab in our DFT code, with a search for lower electronic states, 2 runs (116 to 153 atoms): 439 to 533 s each on 16 vCPUs (AMD EPYC).", "optB88-vdW single point on a slab in our DFT code, with a search for lower electronic states, 2 runs (116 to 153 atoms): 119 to 399 s each on 16 vCPUs (AMD EPYC, Intel Xeon).", "RPBE single point on a slab in our DFT code, with a search for lower electronic states, 2 runs (116 to 153 atoms): 121 to 147 s each on 16 vCPUs (AMD EPYC).", "rev-vdW-DF2 force constants of an adsorbate by finite differences in our DFT code, 7 runs (153 atoms): 1,041 to 2,578 s each on 16 vCPUs (AMD EPYC, Intel Xeon)."]}